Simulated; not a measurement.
{"step": "Ga• + HF → Ga–F + H", "site": "a dangling bond on Ga, backed by two As and one O", "place": "0.5 Å into the GaAs from interface 2, the lower cation-terminated (001) face of GaAs under Al₂O₃", "stack": "Al₂O₃ on Ga-terminated GaAs(001)", "series": ["a molecule that passivates one dangling bond and frees an H atom (at H121, a dangling bond on Ga, backed by two As and one O) in a stack of Al₂O₃ on Ga-terminated GaAs(001), by the molecule", "the step X• + HF → X–F + H (X is the site's own atom), at the dangling bonds in a stack of Al₂O₃ on Ga-terminated GaAs(001)"], "model": "The clean cell has 257 atoms and is 11.3 × 11.3 Å in the plane. It repeats 18 Å of GaAs and 13 Å of amorphous Al₂O₃, with no vacuum. The cell is a periodic stack of 18 Å of GaAs(001), at its own r²SCAN lattice in the plane, and 13 Å of amorphous Al₂O₃, of about 3.2 g/cm³. The channel's two faces have 31 Ga–O and 2 Ga–H bonds. The film has just enough oxygen to close every shell. The learned potentials NEP89 and PET-MAD melted the film and cooled it over about 140 ps, with restraints that kept the faces' chosen bonds, the layers and a small dipole, and kept it from crystallising. It was chosen from several such quenches for a clean gap and a weak field in the channel, in r²SCAN. r²SCAN made and undid 24 defects in it, to let it settle, and relaxed its atoms and its period. A real interface has many local structures, and this is only one model.", "method": "Plane-wave PAW DFT in our DFT code, with waves that fade out about a cutoff of 510 eV and end at 561, the one k-point (¼, ¼, ¼) and 0.01 eV of Gaussian smearing. A model of springs sketched routes for this step, with its possible partners and the sides from which they meet. A learned potential followed those, and proposed 4 routes. The meta-GGA r²SCAN took a single point at each one's top, and relaxed the ends of the lowest 3, with all atoms free in a fixed lattice. It ran a climbing-image nudged elastic band of five inner images on 2 of them, and the one with about the lowest top is given, with a preference for the named bonds and for low ends. The screened hybrid HSE06 then relaxed that route's ends and band again. The values in the double range-separated hybrid HISS and the long-range corrected hybrid LC-ωPBE are single points on HSE06's structures. The values in r²SCAN+rVV10 and the GGA RPBE are single points on r²SCAN's structures. The periodic images of each stage's fitted dipole are removed by this study's own model of layered dielectrics. Every functional's start, top and end were solved with a search for lower electronic states. This is one step at one site of one model, and another mechanism can be lower. The energies have no vibrations, tunnelling or temperature.", "known_errors": "Against 10 measured activation energies of H₂'s reaction with dangling bonds and of the H's loss, with zero-point terms, HSE06 was 0.35 eV off on average (16% of their size). That missed our marks, but beat predicting no change between like cases. The others' mean misses were: HISS 0.36 eV (17%), r²SCAN 0.39 eV (18%). At the Si and Ge of a channel, its barriers counted from H₂ in the gas were on average 0.33 eV too low (21%), and its energies to free an H atom 0.48 eV too high (18%). Some of the measured barriers count from H₂ dissolved in the oxide, which could move that first error by 0.1 eV (6%) either way. Those are all in Si, SiGe, SiC or SiO₂, and no other material's, passivant's or step's energy was checked. In 162 cases drawn at random, a wider search from another seed found a top over 0.1 eV lower in r²SCAN for 11, by up to 1.05 eV (65% of its barrier). In 124 cases, VASP's r²SCAN barrier on the same structures differed by 0.01 eV on average (0.9%). A site alone was relaxed once from the clean stack's structure, with no search for lower forms. ", "notes": ["In HSE06 and r²SCAN the H that is given off ends bonded to O122, and not as a free atom.", "In r²SCAN the top is that of the reactants' approach, and F258–H259 breaks between later images, so no rates are given.", "In r²SCAN, r²SCAN+rVV10 and RPBE the end has an electron in the stack's own bands, or on atoms further from the site. Its energy then may depend on this thin cell, so no barrier or reaction energy uses it."], "conventions": "The reaction energy is the end's less the start's. Each is this route's own local minimum, with the reactants or the products side by side, and their lowest form can lie well under it. Atoms keep their numbers in the clean stack, but for added ones and the site's own H, which follow those, and z runs across the layers. Each near atom is given in one periodic image, so a bond may cross the cell's edge. An IAO charge is an atom's charge in our DFT code's intrinsic atomic orbitals.", "bonds_in_HSE06": {"broken": ["F258–H259"], "formed": ["Ga1–F258", "O122–H259"]}, "barrier_eV": {"HSE06": 0.08, "HISS": 0.1, "LC-ωPBE": 0.12, "r²SCAN": 0.11, "r²SCAN+rVV10": 0.11, "RPBE": 0.09}, "reverse_barrier_eV": {"HSE06": 1.4, "HISS": 1.44, "LC-ωPBE": 1.19}, "reaction_energy_eV": {"HSE06": -1.31, "HISS": -1.34, "LC-ωPBE": -1.07}, "eV over the neutral dangling bond alone and HF in the gas": {"start": {"HSE06": 0.26, "HISS": 0.22, "LC-ωPBE": 0.19, "r²SCAN": 0.0, "r²SCAN+rVV10": -0.17, "RPBE": 0.64}, "top": {"HSE06": 0.35, "HISS": 0.32, "LC-ωPBE": 0.31, "r²SCAN": 0.12, "r²SCAN+rVV10": -0.06, "RPBE": 0.73}, "end": {"HSE06": -1.05, "HISS": -1.12, "LC-ωPBE": -0.88}}, "eV over the neutral passivated site alone and a free H atom": {"start": {"HSE06": -0.24, "HISS": -0.12, "LC-ωPBE": -0.03, "r²SCAN": -0.36, "r²SCAN+rVV10": -0.44, "RPBE": -0.24}, "top": {"HSE06": -0.16, "HISS": -0.03, "LC-ωPBE": 0.09, "r²SCAN": -0.24, "r²SCAN+rVV10": -0.33, "RPBE": -0.15}, "end": {"HSE06": -1.56, "HISS": -1.46, "LC-ωPBE": -1.1}}, "reaction_energy_between_the_separated_parts_eV": {"HSE06": 0.51, "HISS": 0.35, "LC-ωPBE": 0.22, "r²SCAN": 0.36, "r²SCAN+rVV10": 0.27, "RPBE": 0.87}, "agreement_of_the_functionals": {"spread_of_the_barrier": "0.04 eV, or 50% of HSE06's barrier", "all_give_the_reaction_energy_one_sign": true}, "paths": {"HSE06": {"distance_along_it_angstrom": [0.0, 0.79, 2.06, 3.14, 3.95, 5.12, 6.32], "uncorrected_energy_eV": [0.0, 0.08, -0.58, -1.0, -0.91, -0.9, -1.31], "lengths_angstrom": {"Ga1–F258": [3.06, 3.05, 2.72, 3.15, 2.73, 1.88, 1.81], "O122–H259": [3.44, 2.64, 1.22, 0.97, 0.97, 0.97, 0.97], "F258–H259": [0.97, 0.94, 1.14, 2.2, 2.31, 2.83, 3.51]}}, "r²SCAN": {"distance_along_it_angstrom": [0.0, 0.84, 1.75, 2.82, 3.65, 4.74, 5.98], "uncorrected_energy_eV": [0.0, 0.11, -0.41, -0.92, -0.85, -0.82, -1.27], "lengths_angstrom": {"Ga1–F258": [3.05, 3.05, 2.77, 3.02, 2.6, 1.88, 1.81], "O122–H259": [3.46, 2.6, 1.59, 0.98, 0.97, 0.97, 0.97], "F258–H259": [0.98, 0.95, 1.0, 2.06, 2.37, 2.89, 3.49]}}}, "hydrogen's_vibrations_in_r²SCAN": {"moving_atoms_with_all_others_held": ["H259"], "harmonic_modes_per_cm": {"start": [558, 623, 2741], "top": ["466i", 399, 3411], "end": [458, 985, 3455]}, "zero_point_energy_to_add_eV": {"barrier": {"H": -0.007, "D": -0.005}, "reverse_barrier": {"H": -0.067, "D": -0.048}, "reaction_energy": {"H": 0.06, "D": 0.043}}}, "rates": {"about": "Estimates as (kT/h) exp(−barrier/kT), with any zero-point term above, and with no entropy or tunnelling. They are for atoms that already lie as at that end, so the supply of a reactant isn't in them. A barrier under 0.15 eV has none, nor has a path with no top between its ends, or an end that is held or that lies over a dip. The isotope ratio is from the harmonic partition functions of the modes above. An error of 0.1 eV is a factor of 18 at 125 °C, and of 6 at 400 °C.", "reverse at 125 °C": {"log10_per_second": {"HSE06": -4.0, "HISS": -4.5, "LC-ωPBE": -1.3}, "spread_in_decades": 3.2, "rate_over_that_with_D_for_every_moving_H": 1.8}, "reverse at 400 °C": {"log10_per_second": {"HSE06": 3.2, "HISS": 2.9, "LC-ωPBE": 4.7}, "spread_in_decades": 1.8, "rate_over_that_with_D_for_every_moving_H": 1.6}}, "electrons_in_HSE06": {"gap of GaAs, eV": 1.25, "start": {"iao_charges": {"F258": -0.42, "H259": 0.38, "Ga1": 0.26}, "hirshfeld_spins": {"Ga1": 0.37, "H259": 0.1, "As9": 0.1, "As16": 0.08}, "localised orbitals over the valence edge of GaAs": [{"eV": -0.04, "spin": "up", "filling": 1.0, "largest_shares": {"Ga1": 0.21, "H259": 0.17, "As9": 0.12, "As16": 0.08}}, {"eV": 1.44, "spin": "down", "filling": 0.0, "largest_shares": {"Ga1": 0.23, "H259": 0.17, "As9": 0.09, "As16": 0.07}}]}, "top": {"iao_charges": {"F258": -0.42, "H259": 0.44, "Ga1": 0.26}, "hirshfeld_spins": {"Ga1": 0.42, "As9": 0.1, "As16": 0.08}, "localised orbitals over the valence edge of GaAs": [{"eV": 0.29, "spin": "up", "filling": 1.0, "largest_shares": {"Ga1": 0.32, "As9": 0.12, "As16": 0.09, "H259": 0.07}}, {"eV": 1.67, "spin": "down", "filling": 0.0, "largest_shares": {"Ga1": 0.25, "As9": 0.08, "H259": 0.07, "As16": 0.07}}]}, "end": {"iao_charges": {"F258": -0.54, "H259": 0.38, "Ga1": 0.72}, "hirshfeld_spins": {"Ga3": 0.2, "Ga17": 0.09, "As14": 0.09, "As11": 0.06}, "localised orbitals over the valence edge of GaAs": [{"eV": 1.47, "spin": "up", "filling": 1.0, "largest_shares": {"Ga3": 0.18, "Ga17": 0.09, "As14": 0.09, "As11": 0.06}}]}}, "ends_in_HSE06": {"start": [{"atom": "F258", "bonds_angstrom": {"H259": 0.966}}, {"atom": "H259", "bonds_angstrom": {"F258": 0.966}}, {"atom": "Ga1", "bonds_angstrom": {"O117": 1.874, "As16": 2.428, "As9": 2.483}, "bond_angles_degrees": [104.9, 110.4, 117.4]}], "end": [{"atom": "F258", "bonds_angstrom": {"Ga1": 1.806}}, {"atom": "H259", "bonds_angstrom": {"O122": 0.971}}, {"atom": "Ga1", "bonds_angstrom": {"F258": 1.806, "O117": 1.868, "As16": 2.418, "As9": 2.441}, "bond_angles_degrees": [101.9, 105.3, 105.7, 110.2, 114.7, 119.3]}]}, "near_atoms_in_HSE06_angstrom": {"start": {"H259": [-0.47, -0.5, -0.31], "F258": [-0.71, 0.41, -0.55], "Ga1": [0.12, -2.3, 0.63], "As9": [1.28, -0.73, 2.17], "O122": [1.72, 2.03, 0.46], "O173": [1.86, 0.57, -1.9], "Al195": [1.71, 2.31, -1.21], "Ga2": [2.81, 0.83, 1.2], "As14": [-1.63, 2.24, 1.65], "O250": [-0.68, 0.91, -3.12], "O126": [-3.13, -0.45, -1.13], "Ga6": [-3.24, 0.65, 0.48], "Al243": [0.84, 0.03, -3.24], "Ga17": [-0.2, 0.9, 3.22], "O123": [0.09, 3.07, -1.42], "O183": [0.66, -1.7, -2.91], "Al230": [-2.31, 0.38, -2.54], "O117": [1.18, -3.55, -0.28], "Ga3": [-0.51, 3.96, 0.14], "Al238": [1.4, -3.28, -2.06], "O186": [-2.71, 2.23, -2.24], "Al136": [-0.94, 2.89, -2.91], "O232": [-2.26, -1.59, -3.18], "As16": [-1.54, -3.42, 2.0], "Al184": [-0.81, -2.53, -3.43], "Ga4": [2.55, -4.66, 0.47]}, "top, those over 0.1 Å from the start": {"H259": [0.0, 0.0, 0.0], "F258": [-0.65, 0.49, -0.47]}, "end, those over 0.1 Å from the start": {"H259": [0.77, 1.78, 0.8], "F258": [-0.49, -1.18, -0.61], "O122": [1.66, 1.89, 0.43], "Ga2": [2.9, 0.71, 1.31], "As14": [-1.52, 2.13, 1.62], "Ga17": [-0.26, 0.79, 3.35], "O183": [0.71, -1.72, -3.04], "Ga3": [-0.65, 4.07, 0.07]}}, "other_routes_in_r²SCAN": ["Its top lies 0.13 eV over the given one's."], "run_times": ["r²SCAN relaxation in our DFT code (257 atoms): 99 s on 16 vCPUs (AMD EPYC).", "r²SCAN single point with a search for lower states in our DFT code, 6 runs (256 to 258 atoms): 109 to 654 s each on 32 vCPUs (AMD EPYC, AMD EPYC 9755, Intel Xeon).", "sketches of the reaction's routes from a model of springs: 3 s on 2 vCPUs (AMD EPYC).", "searches for saddles and their ends with a learned potential, and not DFT (258 atoms): 36 s on one shared H100.", "r²SCAN single point in our DFT code, 4 runs (258 atoms): 128 to 563 s each on 16 vCPUs (AMD EPYC, Intel Xeon, Intel Xeon 6975P-C).", "r²SCAN relaxation of a reaction's end in our DFT code, 10 runs (256 to 258 atoms): 230 to 967 s each on 16 vCPUs (AMD EPYC, Intel Xeon).", "r²SCAN elastic band in our DFT code, 2 runs (258 atoms): 2,103 to 3,073 s each on 32 vCPUs (AMD EPYC, Intel Xeon).", "r²SCAN relaxation of a reaction's end in our DFT code, 3 runs (258 atoms): 23 to 36 s each on one H100.", "HSE06 relaxation in our DFT code (257 atoms): 25 s on one H200.", "HSE06 single point with a search for lower states in our DFT code, 2 runs (256 to 257 atoms): 46 s each on one H200.", "HSE06 relaxation of a reaction's end in our DFT code, 3 runs (257 to 258 atoms): 21 to 32 s each on one H100.", "HSE06 elastic band in our DFT code (258 atoms): 385 s on one H100.", "HSE06 single point with a search for lower states in our DFT code, 4 runs (257 to 258 atoms): 50 to 84 s each on one H100.", "HSE06 relaxation of a reaction's end in our DFT code (256 atoms): 26 s on one H200.", "HISS single point with a search for lower states in our DFT code, 4 runs (257 to 258 atoms): 66 to 97 s each on one H100.", "HISS single point with a search for lower states in our DFT code, 2 runs (256 to 257 atoms): 78 to 120 s each on one H200.", "RPBE single point with a search for lower states in our DFT code, 6 runs (256 to 258 atoms): 189 to 412 s each on 32 vCPUs (AMD EPYC, AMD EPYC 9755, Intel Xeon).", "r²SCAN+rVV10 single point with a search for lower states in our DFT code, 6 runs (256 to 258 atoms): 180 to 432 s each on 32 vCPUs (AMD EPYC, Intel Xeon).", "LC-ωPBE single point with a search for lower states in our DFT code, 4 runs (257 to 258 atoms): 98 to 179 s each on one H100.", "LC-ωPBE single point with a search for lower states in our DFT code, 2 runs (256 to 257 atoms): 92 s each on one H200.", "r²SCAN displacements of hydrogen in our DFT code, 3 runs (258 atoms): 476 to 1,072 s each on 16 vCPUs (AMD EPYC, AMD EPYC 9R45, Intel Xeon)."]}